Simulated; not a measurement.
{"series": "dissociative adsorption, as the site changes (reaction: Al(CH₃)₃(g) → Al(CH₃)₂* + CH₃*; crystal: GaN; face: (10-10); cover of the other sites: none)", "what_changes": "the site", "about": "These values are gathered from the members' own records, and the series may have further members that aren't given here. A pair of members is compared in the methods that have both. The methods disagree on it if two put it in opposite orders, each by more than any stated margin, and it's otherwise too close to tell if one is within that margin. Signs are counted likewise. A percentage is null where the mean size is within the margin. Agreement between methods doesn't show that they're right.", "quantities": [{"quantity": "the largest rise on the whole way from the reactants to the products, any desorption included, in eV", "methods_and_checks": ["Plane-wave PAW DFT on slabs in the DFT code, with no zero-point terms. A learned potential proposed the structures, r²SCAN+rVV10 converged them, and any other method is a single point on those. This sort of step missed our check against measurements. Against 3 measured activation energies of hydrides' and HCl's sticking on Si(001) and Ge(001), with zero-point terms added and the lowest of our mechanisms for each, r²SCAN+rVV10 was off by 0.33 eV on average (98% of their mean size), and too low in each. On the same structures the error was 0.26 eV (77%) in HSE06-D3(BJ), 0.21 eV (62%) in rev-vdW-DF2, 0.19 eV (57%) in RPBE. An apparent activation energy of sticking is only a rough measure of the saddle's energy from the gas. RPBE has no dispersion term, so can put a state that dispersion binds, as it does a large adsorbed molecule, far too high. The methods' agreement is therefore also counted without it."], "members": [{"member": "at two bonded surface atoms (bare Ga and bare N)", "note": "No saddle was found.", "r²SCAN+rVV10": 0.0}, {"member": "at two top atoms that face each other across a trough (bare Ga and bare N)", "r²SCAN+rVV10": 0.08, "HSE06-D3(BJ)": 0.08, "rev-vdW-DF2": 0.08, "RPBE": 0.0, "ωB97M-V": 0.15}]}, {"quantity": "the reaction energy, in eV", "methods_and_checks": ["Plane-wave PAW DFT on slabs in the DFT code, with no zero-point terms. A learned potential proposed the structures, r²SCAN+rVV10 converged them, and any other method is a single point on those. This sort of step missed our check against measurements. Against 3 measured activation energies of hydrides' and HCl's sticking on Si(001) and Ge(001), with zero-point terms added and the lowest of our mechanisms for each, r²SCAN+rVV10 was off by 0.33 eV on average (98% of their mean size), and too low in each. On the same structures the error was 0.26 eV (77%) in HSE06-D3(BJ), 0.21 eV (62%) in rev-vdW-DF2, 0.19 eV (57%) in RPBE. An apparent activation energy of sticking is only a rough measure of the saddle's energy from the gas. RPBE has no dispersion term, so can put a state that dispersion binds, as it does a large adsorbed molecule, far too high. The methods' agreement is therefore also counted without it."], "members": [{"member": "at two bonded surface atoms (bare Ga and bare N)", "r²SCAN+rVV10": -2.9, "HSE06-D3(BJ)": -3.05, "rev-vdW-DF2": -2.61, "RPBE": -1.53, "ωB97M-V": -3.02}, {"member": "at two top atoms that face each other across a trough (bare Ga and bare N)", "r²SCAN+rVV10": -2.45, "HSE06-D3(BJ)": -2.6, "rev-vdW-DF2": -2.14, "RPBE": -1.12, "ωB97M-V": -2.51}], "agreement": {"margin": 0.03, "all methods but RPBE": {"on_each_member's_sign": {"agree": 2, "disagree": 0}, "on_each_pair's_order": {"agree": 1, "disagree": 0}}, "all methods": {"on_each_member's_sign": {"agree": 2, "disagree": 0}, "on_each_pair's_order": {"agree": 1, "disagree": 0}}, "HSE06-D3(BJ) against r²SCAN+rVV10": {"on_each_member's_sign": {"agree": 2, "disagree": 0}, "on_each_pair's_order": {"agree": 1, "disagree": 0}, "mean_difference": -0.15, "mean_absolute_difference_as_percent_of_the_mean_size": 5.6, "mean_absolute_difference_in_changes_between_members_as_percent_of_their_mean_size": 0.0}, "rev-vdW-DF2 against r²SCAN+rVV10": {"on_each_member's_sign": {"agree": 2, "disagree": 0}, "on_each_pair's_order": {"agree": 1, "disagree": 0}, "mean_difference": 0.3, "mean_absolute_difference_as_percent_of_the_mean_size": 11.2, "mean_absolute_difference_in_changes_between_members_as_percent_of_their_mean_size": 4.4}, "ωB97M-V against r²SCAN+rVV10": {"on_each_member's_sign": {"agree": 2, "disagree": 0}, "on_each_pair's_order": {"agree": 1, "disagree": 0}, "mean_difference": -0.09, "mean_absolute_difference_as_percent_of_the_mean_size": 3.4, "mean_absolute_difference_in_changes_between_members_as_percent_of_their_mean_size": 13.3}, "RPBE against r²SCAN+rVV10": {"on_each_member's_sign": {"agree": 2, "disagree": 0}, "on_each_pair's_order": {"agree": 1, "disagree": 0}, "mean_difference": 1.35, "mean_absolute_difference_as_percent_of_the_mean_size": 50.5, "mean_absolute_difference_in_changes_between_members_as_percent_of_their_mean_size": 8.9}}}]}